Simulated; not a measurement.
{"formula": "CoNi2", "space_group": "Immm", "property": "Raman spectrum", "method": {"name": "harmonic modes at Γ, from force constants by displacements in r²SCAN", "program": "The DFT code, with our own scripts for the modes and their symmetries", "known_error": "In our tests on 8 metals, half of 23 measured Raman lines were met within 2.1%, but three were 13 to 15% off."}, "notes": ["The lines' areas aren't calculated.", "Scattering by magnons is left out.", "The k-points can move a metal's low modes far: in our tests a denser mesh raised one by half in one metal, and made a large imaginary one real in another.", "The remaining notes are on the crystal's structure and ground state.", "r²SCAN puts the magnetic metals Cr, Fe and Co too low in energy beside many of their compounds, so one that has been made can seem unstable, most of all where that element is among its competing phases.", "r²SCAN can give a metal moments that are too large, or that the real one lacks, and can choose the wrong order."], "caution": "Some of these results are doubtful; see the notes after them.", "structure": {"cell": {"a": 2.444, "b": 3.525, "c": 7.354}, "sites": [["Co", "2a", 0, 0, 0], ["Ni", "4i", 0, 0, 0.334]], "relaxed_in": "r²SCAN", "starting_structure": "a calculated one from the Alexandria database"}, "values": {"lines_allowed_by_symmetry": 3, "strongest_line_cm-1": null, "strongest_line_percent_of_area": null, "strongest_line_efficiency_1e-9_per_cm_per_sr": null, "total_efficiency_1e-9_per_cm_per_sr": null, "lines": [{"frequency_cm-1": 185, "symmetry": "B2g", "kinetic_energy_and_motion": "Ni 100%"}, {"frequency_cm-1": 258, "symmetry": "B3g", "kinetic_energy_and_motion": "Ni 100%"}, {"frequency_cm-1": 270, "symmetry": "Ag", "kinetic_energy_and_motion": "Ni 100%"}], "optical_modes_by_where_symmetry_allows_them": {"Raman": "Ag + B2g + B3g", "infrared": "B1u + B2u + B3u"}}, "ground_state": {"method": "r²SCAN", "program": "dft", "energy_above_hull_meV_per_atom": 6, "magnetic_order": "ferromagnetic"}, "notes_on_the_results": {"notes": ["In r²SCAN the crystal has no gap, so any laser would be in resonance.", "A separate calculation of its harmonic spectrum, by frozen waves, found no imaginary mode at its own wavevectors."]}, "run_times": {"this_property": ["r²SCAN finite-difference Γ-point phonons with their ground state (3 atoms, 6,561 k-points, spin-polarised): 3.3 min on 16 vCPUs (AMD EPYC)."]}}